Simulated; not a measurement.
{"formula": "Na2TiF6", "space_group": "P321", "property": "effective masses", "method": {"name": "r²SCAN without spin–orbit coupling or phonons, as the bare bands' conductivity masses, averaged over each edge's carriers at 300 K", "program": "The DFT code and BoltzTraP2 26.3.1"}, "notes": ["A carrier's mass is the harmonic mean over directions.", "The distance to the next band is the least at one k-point, among the states within 0.1 eV of the edge.", "A density-of-states mass gives the effective density of states at 300 K, and can lie under the conductivity mass where a band isn't parabolic.", "Values are capped at 50 mₑ. A heavier mass is only rough, and the interpolation's noise can make it far too light.", "Coordinates of k are in the reciprocal axes of the conventional cell.", "The remaining notes are on the crystal's structure and ground state.", "The gap of a halide in r²SCAN is typically 25 to 35% too narrow, by our tests."], "caution": "Some of these results are doubtful; see the notes after them.", "structure": {"cell": {"a": 9.163, "c": 5.076}, "sites": [["Na", "3e", 0.3724, 0, 0], ["Na", "3f", 0.708, 0, 0.5], ["Ti", "1a", 0, 0, 0], ["Ti", "2d", "1/3", "2/3", 0.5001], ["F", "6g", 0.0837, 0.1933, 0.7898], ["F", "6g", 0.1407, 0.5904, 0.7108], ["F", "6g", 0.2252, 0.4728, 0.2897]], "relaxed_in": "r²SCAN", "starting_structure": "a calculated one from the Materials Project"}, "values": {"electron_mass_mₑ": "over 50", "electron_masses_by_direction_mₑ": {"in the ab plane": "over 50", "along c": 37}, "electron_density_of_states_mass_mₑ": 22, "effective_density_of_conduction_states_at_300_K_per_cm3": 2.6e+21, "conduction_bottom_at": "Γ", "distance_to_the_next_conduction_band_eV": 0.0, "hole_mass_mₑ": "over 50", "hole_masses_by_direction_mₑ": {"in the ab plane": "over 50", "along c": 34}, "hole_density_of_states_mass_mₑ": 41, "effective_density_of_valence_states_at_300_K_per_cm3": 6.7e+21, "valence_top_at": "near k = (0.46, 0, 0.19)", "distance_to_the_next_valence_band_eV": 0.0}, "ground_state": {"method": "r²SCAN", "program": "dft", "energy_above_hull_meV_per_atom": 0, "magnetic_order": "none"}, "notes_on_the_results": {"notes": ["Electrons, whose edge lies at Γ: 430 mₑ in the ab plane and 37.0 along c, with a harmonic mean of 95. Their density-of-states mass, with all bands and valleys, is 22.2 mₑ. At the edge's own wavevector, the next band lies 0.09 eV higher. Among the states within 0.1 eV of the edge, that vertical distance falls to zero.", "Holes, whose edge lies at a point near k = (0.46, 0, 0.19): 150 mₑ in the ab plane and 34.5 along c, with a harmonic mean of 71. Their density-of-states mass, with all bands and valleys, is 41.4 mₑ. At the edge's own wavevector, the next band lies 0.02 eV lower. Among the states within 0.1 eV of the edge, that vertical distance falls to zero."], "on_the_method": {"known_error": "We have no test on bands as narrow as its electrons' and holes', whose masses depend strongly on the functional, and whose real carriers often hop as small polarons."}}, "run_times": {"this_property": ["r²SCAN single point with band energies, 4 runs (27 atoms, 36 k-points): from 10 s (bands at 27 k-points) to 71 s (bands at 320 k-points) on 16 vCPUs (AMD EPYC), summing to 2.6 min.", "r²SCAN single point with band energies (27 atoms, 36 k-points, bands at 1 k-point): 20 s on 4 vCPUs (AMD EPYC).", "BoltzTraP2, band interpolation and Boltzmann transport (27 atoms, 25 bands, 27 irreducible k-points): 7 s on 4 vCPUs (AMD EPYC).", "Together these used 44 vCPU-minutes."]}}